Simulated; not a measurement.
{"formula": "Ca2CoNpO6", "space_group": "P2_1/c", "property": "relaxed structure and formation energy", "method": {"name": "r²SCAN+U (U = 2.3 eV on Co)", "program": "dft", "known_error": "On oxides and halides with a U in our tests, it missed measured formation enthalpies by 0.03 eV per atom and volumes by 1% on average."}, "notes": ["A learned potential took the relaxation's first steps, and DFT finished it. No distortion of lower symmetry was looked for, except any that an order of spins or orbitals brings, so the crystal may be unstable against one.", "The values with spin–orbit coupling rest on a further run, with no atom moved and the spins started along c. All the others leave it out. With Pa to Cm we haven't tested the coupling's effect on the formation energy against measurement, and it can differ much between functionals and between programs.", "The hull is built from a list of measured and predicted phases of these elements, in the same method. Most of those were relaxed by a learned potential and then loosely by DFT, which in a few left the potential's cell as it was.", "The energies of the metals with a U, and of O₂, F₂ and Cl₂, each have a shift that is fitted to measured formation enthalpies.", "A label such as O1 counts that element's sites, in the structure's order.", "The formation energy is relative to fcc Ca, Co's fitted energy, α-Np and O₂'s fitted energy.", "Our list of phases has no other structure of this formula, so none was compared.", "A partly filled 5f shell has several states in r²SCAN, and a calculation can end in one that is up to 0.1 eV per atom above the lowest, with another gap and another ranking of the magnetic orders.", "The moments on neptunium are the spins alone, without the orbital moment, which opposes the spin and is usually as large or larger. The real moments on neptunium, and their order, may be quite different, or they may vanish.", "Neptunium has no stable isotope, so this crystal is radioactive.", "With spin–orbit coupling a gap in r²SCAN+U is usually too narrow, so it needn't be nearer the real one than the gap without.", "r²SCAN+U can choose the wrong magnetic order, or give one to a crystal that really has none."], "caution": "Some of these results are doubtful; see the notes after them.", "structure": {"cell": {"a": 5.55, "b": 5.738, "c": 9.616, "beta": 124.26}, "sites": [["Ca", "4e", 0.2282, 0.057, 0.7462], ["Co", "2a", 0, 0, 0], ["Np", "2d", 0.5, 0, 0.5], ["O", "4e", 0.1491, 0.1988, 0.4481], ["O", "4e", 0.2422, 0.7062, 0.439], ["O", "4e", 0.3617, 0.0417, 0.2528]], "relaxed_in": "r²SCAN+U (U = 2.3 eV on Co)", "before_relaxation": {"source": "a calculated one from the Alexandria database", "space_group": "P2_1/c", "cell": {"a": 5.594, "b": 5.775, "c": 9.708, "beta": 124.21}, "sites": [["Ca", "4e", 0.2279, 0.0556, 0.7459], ["Co", "2a", 0, 0, 0], ["Np", "2d", 0.5, 0, 0.5], ["O", "4e", 0.1501, 0.1999, 0.4481], ["O", "4e", 0.2415, 0.7073, 0.439], ["O", "4e", 0.3622, 0.0412, 0.2537]]}}, "values": {"formation_energy_eV_per_atom": -2.957, "energy_above_hull_meV_per_atom": 7, "band_gap_eV": 2.21, "gap_is_direct": false, "least_direct_gap_eV": 2.24, "density_g_per_cm3": 6.2, "volume_Å3_per_atom": 12.65, "magnetic_order": "ferromagnetic", "kind_of_order_is_decided_in_this_method": true, "net_moment_μB_per_formula_unit": 4.0, "formation_energy_with_spin_orbit_eV_per_atom": -2.986, "band_gap_with_spin_orbit_eV": 1.91, "dimensions_of_bonding": 3, "is_polar": false, "nearest_neighbours_Å": {"Np–O": 2.06, "Co–O": 2.09, "Ca–O": 2.34}, "neighbours": {"Ca": "8 O at 2.34 to 2.92 Å [1 more O at 3.33 Å]", "Co": "6 O (2 at 2.09, 2 at 2.11 and 2 at 2.12 Å) [CoO₆ octahedron, angles 86 to 94°]", "Np": "6 O (4 at 2.06 and 2 at 2.07 Å) [NpO₆ octahedron]", "O1": "1 Np at 2.06 Å, 1 Co at 2.09 Å and 3 Ca (1 at 2.37, 1 at 2.62 and 1 at 2.77 Å)", "O2": "1 Np at 2.07 Å, 1 Co at 2.11 Å and 3 Ca (1 at 2.36, 1 at 2.57 and 1 at 2.92 Å)", "O3": "1 Np at 2.06 Å, 1 Co at 2.12 Å and 2 Ca at 2.34 and 2.41 Å"}, "shortest_distances_of_other_pairs_Å": {"Ca–Co": 3.21, "Ca–Np": 3.25, "Ca–Ca": 3.85, "Co–Np": 3.97}, "lowest_mixture_of_other_formulas": [{"formula": "Ca3NpO6", "space_group": "R-3", "share_of_atoms": 0.667, "formation_energy_eV_per_atom": -3.419, "structure_is_by_analogy": true}, {"formula": "Co3O4", "space_group": "Fd-3m", "share_of_atoms": 0.233, "formation_energy_eV_per_atom": -1.309, "structure_is_from": "the Materials Project"}, {"formula": "NpO2", "space_group": "Fm-3m", "share_of_atoms": 0.1, "formation_energy_eV_per_atom": -3.787, "structure_is_from": "the Materials Project"}], "energy_above_that_mixture_meV_per_atom": 7}, "notes_on_the_results": {"notes": ["Through its 8 O, Ca shares faces with 1 Co and 1 Np, edges with 4 Ca, 2 Co and 2 Np, and corners with 6 Ca, 1 Co and 1 Np. Through its 6 O, Co shares faces with 2 Ca, edges with 4 Ca, and corners with 2 Ca and 6 Np. Through its 6 O, Np shares faces with 2 Ca, edges with 4 Ca, and corners with 2 Ca and 6 Co.", "Occupations of the d shells' natural orbitals, out of 1 for each spin, with U = 2.3 eV on Co: Co, majority 1.00 × 2, 0.99, 0.98 × 2 and minority 0.99 × 2, 0.13, 0.12, 0.04.", "The electrons with a U may settle in several states, and this is the lowest that a search found in this cell.", "The band gap is indirect, from the zone-boundary point k = (0.5, 0, 0) to Γ. Both edges of the gap belong to the majority spin. The least direct gap within one spin lies at the zone-boundary point k = (0.5, 0, 0). r²SCAN puts the filled 5f levels of neptunium too high and the empty ones too low, so the real gap may be much wider than r²SCAN's, as it was by 1.5 to 2 eV in our tests of three dioxides. Here k is in the reciprocal axes of the conventional cell."]}, "run_times": {"relaxation_and_ground_state": ["The learned potential PET-OMat, first guess at the structure, which DFT may not use (20 atoms): 11 s on 4 vCPUs (AMD EPYC).", "r²SCAN+U single point, 10 runs (20 atoms): from 11 s (36 k-points, light settings) to 7.0 min (36 k-points, spin-polarised) on 4 vCPUs, summing to 15 min.", "r²SCAN+U single point, 36 runs (spin-polarised): from 9 s (20 atoms, 36 k-points, light settings) to 4.1 min (40 atoms, 80 k-points) on 16 vCPUs (Intel Xeon), summing to 46 min.", "r²SCAN+U search for the lowest filling of the orbitals, 2 runs (20 atoms, 12 k-points, spin-polarised, light settings): 21 s to 3.6 min each on 4 vCPUs (AMD EPYC).", "r²SCAN+U relaxation (20 atoms, 36 k-points, spin-polarised, 7 steps): 2.5 min on 16 vCPUs (Intel Xeon).", "r²SCAN+U single point with band energies, 3 runs (20 atoms, spin-polarised): from 12 s (24 k-points, bands at 14 k-points) to 1.9 min (160 k-points, bands at 93 k-points) on 16 vCPUs (Intel Xeon), summing to 3.0 min.", "r²SCAN+U+SOC single point with band energies, 2 runs (20 atoms, 24 k-points): 3.5 min (bands at 14 k-points) and 5.4 min (with a search for the band edges over many further k-points) on 16 vCPUs.", "Together these used 17 vCPU-hours."]}}